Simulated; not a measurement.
{"formula": "Sn2O(CN2)", "space_group": "Pccn", "property": "surface energy and band edges", "of": {"face": "(0 0 1)", "termination": "half a plane of O, with N at 0.90 Å beneath it as cut"}, "method": {"name": "r²SCAN on a slab, with HSE06 for the band edges that are marked so", "program": "dft", "known_error": "In our tests on ten faces, ionisation energies were on average 0.4 eV off in HSE06 and 0.8 in r²SCAN, and up to 1.1 and 1.7 too low (MgO), and seven faces' affinities 0.3 and 0.4 eV off on average, and up to 0.9 and 1.2; the surface energy is untested."}, "notes": ["The cut leaves half of one plane on each side, and a face that ends in a whole plane can have very different values.", "The cut breaks 5.4 Sn–N (2.42 Å) and 5.4 Sn–O (2.35 Å) bonds per nm², for the two new faces together.", "The slab is bare and stoichiometric. A learned potential (PET-OMat) chose its cut and starting positions, from which r²SCAN relaxed it, with its middle held. A reconstruction may have been missed.", "The values leave out spin–orbit coupling.", "The remaining notes are on the crystal's structure and ground state.", "The gap in r²SCAN is typically 20 to 30% too narrow, by our tests."], "values": {"surface_energy_J_per_m2": 0.42, "ionisation_energy_eV": 5.38, "electron_affinity_eV": 3.8, "ionisation_energy_hse06_eV": 5.61, "electron_affinity_hse06_eV": 3.62, "gap_at_face_eV": 1.58, "tensile_surface_stress_averaged_over_directions_N_per_m": -0.2, "outer_atoms_move_out_from_slab_middle_A": {"O": 0.01}}, "structure": {"cell": {"a": 5.46, "b": 13.506, "c": 5.561}, "sites": [["Sn", "8e", 0.0476, 0.1505, 0.4651], ["C", "4a", 0, 0, 0], ["O", "4c", 0.25, 0.25, 0.2504], ["N", "8e", 0.1231, 0.0665, 0.0874]], "relaxed_in": "r²SCAN", "starting_structure": "a calculated one from the Materials Cloud three-dimensional crystals database, as copied in the data set Massive Atomic Diversity", "slab": {"atoms": 72, "thickness_A": 16.7, "surface_cell": {"a": 5.46, "b": 13.51, "gamma": 90.0}}}, "ground_state": {"method": "r²SCAN", "program": "dft", "energy_above_hull_meV_per_atom": 78, "magnetic_order": "none"}, "run_times": {"this_property": ["The learned potential PET-OMat, first guess at the structure, which DFT may not use (24 atoms): 12 s on 4 vCPUs (Intel Xeon).", "The learned potential PET-OMat, screening and relaxations of candidate slabs, 3 runs (at most 128 atoms): from 2.0 min (1 face) to 11 min (13 faces) on 16 vCPUs, summing to 17 min.", "r²SCAN relaxation in a fixed cell, 5 runs (cell with vacuum): from 24 s (72 atoms, 6 k-points, 6 steps) to 57 s (72 atoms, 6 k-points, 7 steps) on 16 vCPUs (AMD EPYC), summing to 3.3 min.", "r²SCAN single point, 4 runs (8 k-points, cell with vacuum): from 20 s (48 atoms) to 34 s (72 atoms) on 16 vCPUs (AMD EPYC), summing to 1.8 min.", "r²SCAN single point, 6 runs: from 20 s (24 atoms, 40 k-points) to 41 s (48 atoms, 3 k-points, cell with vacuum) on 4 vCPUs (AMD EPYC), summing to 2.7 min.", "r²SCAN single point with band energies, 2 runs (72 atoms, 8 k-points, bands at 18 k-points, cell with vacuum): 74 to 83 s each on 16 vCPUs (AMD EPYC).", "r²SCAN single point with band energies, 2 runs (24 atoms, bands at 1 k-point): 14 s (18 k-points) and 17 s (24 k-points) on 4 vCPUs (AMD EPYC).", "HSE06 single point with band energies (24 atoms, 24 k-points, bands at 3 k-points): 65 s on 16 vCPUs (AMD EPYC).", "HSE06 single point, 2 runs (48 atoms, 3 k-points, cell with vacuum): 49 to 70 s each on 16 vCPUs (AMD EPYC).", "Together these used 7.7 vCPU-hours.", "These runs were for 3 cuts of its faces together."]}}